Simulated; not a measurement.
{"title": "Br* + H* → HBr(g), at an atom of a step's edge and a top atom bonded to it (C–Br and Si–H) on otherwise H-covered 4H-SiC(0001) with bilayer steps", "sort": "recombinative desorption", "process": "epitaxy on 4H-SiC from the vapour, or its doping, pretreatment or contamination", "equation": "Br* + H* → HBr(g)", "surface": "H-covered 4H-SiC(0001) with bilayer steps: the face that ends in Si, with a strip of the top bilayer, four zigzag chains wide, that runs along ⟨11-20⟩ and repeats every eight. The slab is two atomic layers thinner between the strips. The site is at the edge that ends in atoms with one dangling bond each. At the other edge, a top atom of Si is bonded to the lower terrace, and one of C bears two H. The terraces are far narrower than an off-axis wafer's, and only one of the polytype's two sorts of bilayer is on top. Each dangling bond bears H, except at the reacting site. The site is an atom of a step's edge and a top atom bonded to it (C and Si), of which the first bears Br and the second H. In the equation, * marks a group on the surface.", "series": [{"series": "recombinative desorption, as the reaction changes (crystal: 4H-SiC; face: (0001) with bilayer steps; cover of the other sites: H; site: an atom of a step's edge and a top atom bonded to it)", "what_changes": "the reaction", "here": "Br* + H* → HBr(g), at an atom of a step's edge and a top atom bonded to it (C–Br and Si–H)"}, {"series": "recombinative desorption, as the site changes (reaction: Br* + H* → HBr(g); crystal: 4H-SiC; face: (0001) with bilayer steps; cover of the other sites: H)", "what_changes": "the site", "here": "at an atom of a step's edge and a top atom bonded to it (C–Br and Si–H)"}, {"series": "recombinative desorption, as the face changes (reaction: Br* + H* → HBr(g); crystal: 4H-SiC; cover of the other sites: H; site: an atom of a step's edge and a top atom bonded to it)", "what_changes": "the face", "here": "(0001) with bilayer steps, at an atom of a step's edge and a top atom bonded to it (C–Br and Si–H)"}], "method": {"slab": "The slab has 6 atomic layers, and was built at the bulk's r²SCAN+rVV10 lattice constants. Its lowest two layers are held, as is the underside's ending of H. The top's reconstruction and cover were chosen, and weren't tested against others. For this record DFT relaxed all but the 96 held atoms of the slab's 224 (Si₈₀C₈₀H₆₃Br), in a periodic cell of 12.30 by 21.30 Å at 90° (2.62 nm²) that is 22.5 Å high.", "dft": "Plane-wave PAW DFT in our DFT code, with a cutoff of 510 eV (around which the plane waves fade out), the single k-point (0.25, 0.25), Gaussian smearing of 0.02 eV and a dipole correction. Each gas is one molecule in a box, at the same cutoff. Structures were converged on r²SCAN+rVV10's own forces, to 0.03 eV/Å unless a doubt says otherwise, by our optimiser, in which a learned potential only chooses the next point. Each energy is then a single point with a search for lower electronic states, magnetic ones included. The values in HSE06-D3(BJ), rev-vdW-DF2 and RPBE are such single points on r²SCAN+rVV10's structures, and not those methods' own minima or saddles. RPBE has no dispersion term, so can put a state that dispersion binds, as it does a large adsorbed molecule, far too high.", "search": "Paths were searched with the potential PET-MAD (PET-MAD-S 1.6, learned from r²SCAN without spin), with D3(BJ) added. From 3 choices of reacting atoms it relaxed 95 poses with the bonds half made, tried to climb from 3 of them to saddles, and drove the bonds from 10 other starts, and found 3 paths, repeats included. One of the lowest paths was then tried in DFT. Each saddle has a negative curvature in DFT, and was followed down on both sides. A lower path, or another reaction altogether, may exist.", "clusters": "A value “on a cluster” is the slab's in HSE06-D3(BJ), plus the named method's less HSE06-D3(BJ)'s on C9H23BrSi5, which is cut from each structure around the reacting atoms, with H on its 20 cut bonds. A gas is its own cluster. Those runs are our DFT code's, all-electron and scalar-relativistic, with the functionals in x2c-TZVPPall with added diffuse functions, and with no counterpoise correction. Whatever the cluster leaves out, such as most of a molecule's binding by dispersion, stays the hybrid's. As a test of the cut, the change from r²SCAN+rVV10 to HSE06-D3(BJ) in the reaction energy differs by 0.08 eV between cluster and slab, or 4% of that value.", "zero_point_terms": "They are harmonic, from the vibrations of 10 atoms at and around the reacting bonds, with all the others held. Each is for r²SCAN+rVV10's own states, and needn't suit a method whose value is between others."}, "known_errors": ["This sort of step missed our check against measurements. Against 6 measured barriers to the desorption of H₂ from Si, Ge and diamond, and of HCl and HBr from Ge, with zero-point terms added and the lowest of our mechanisms for each, r²SCAN+rVV10 was off by 0.33 eV on average (15% of their mean size), and too high in 4. On the same structures the error was 0.34 eV (15%) in HSE06-D3(BJ), 0.43 eV (19%) in rev-vdW-DF2, 0.49 eV (21%) in RPBE. Of 8 differences over 0.3 eV between those cases, r²SCAN+rVV10 had the right sign in 8, and was off by 0.63 eV (39%) on average. Most of the references rest on desorption peaks with an assumed prefactor, and are uncertain by about 15%. The largest misses, on diamond, are each for one mechanism. ", "In 94 random steps of this kind, a second search with two to four times the tries found a path more than 0.1 eV lower, or one with no barrier, in 6, where barriers averaged 1.0 eV. Six slower ones hadn't ended, and neither search can find a mechanism that wasn't among its routes.", "On our structures, mostly of non-metals, VASP's single points repeated 133 of r²SCAN+rVV10's barriers to 0.008 eV on average (1% of their mean size), and 159 reaction energies to 0.012 eV (1%). A finer k-mesh moved such values by under 0.01 eV on average (under 1%), and by 0.17 eV at most.", "Energies are electronic ones, extrapolated to no smearing, with no zero-point, thermal or entropy terms and no spin–orbit coupling. They hold for this slab and coverage, and the slab's size wasn't varied for this case."], "doubts": ["Some of these results are doubtful; see the notes after them."], "reacting_bonds": {"site_and_mechanism": "the two groups join and leave", "bonds_to_form": ["Br224–H223"], "bonds_to_break": ["Si15–H223"], "pairs_that_the_search_drew_together": ["Si15–Br224"], "bonds_free_to_break_or_stay": ["C30–Br224"]}, "outcome": "One saddle was found on the path. After that the atoms had to be dragged into the product's bonding, and fell out of it when they were let go, so the path's end is no minimum.", "values": [{"quantity": "barrier", "definition": "The energy of the saddle less that of the surface before the step.", "eV": {"r²SCAN+rVV10": 2.22, "HSE06-D3(BJ)": 2.44, "rev-vdW-DF2": 2.2, "RPBE": 1.93, "ωB97M-V on a cluster": null}, "agreement": "The slab's 3 methods with dispersion span 0.24 eV, or 11% of r²SCAN+rVV10's value.", "zero_point_term_to_add_eV": {"r²SCAN+rVV10": -0.1}}, {"quantity": "reaction energy", "definition": "The energy of the products apart less that of the surface before the step. It's negative where the step releases energy. The surface after is the lowest of 2 relaxed forms.", "eV": {"r²SCAN+rVV10": 1.95, "HSE06-D3(BJ)": 2.09, "rev-vdW-DF2": 1.88, "RPBE": 1.22, "ωB97M-V on a cluster": 2.07}, "agreement": "The slab's 3 methods with dispersion agree on the sign, and span 0.21 eV, or 11% of r²SCAN+rVV10's value. RPBE, without dispersion, has the same sign as r²SCAN+rVV10.", "zero_point_term_to_add_eV": {"r²SCAN+rVV10": -0.1}}], "rate_constants": {"about": "log₁₀ of rates in s⁻¹ over one saddle at one site, by harmonic transition-state theory. Each takes its method's energies, and r²SCAN+rVV10's quantum vibrations of the atoms that the zero-point terms cover, with those under 50 cm⁻¹ raised to that. The spread is that of the methods with dispersion. It isn't the whole error, since tunnelling, other paths, anharmonic motion and the other atoms' entropy are left out. None is given where a barrier is too low for the theory, or from a molecule that the method binds by under 3kT. They haven't been checked against measurements, and aren't rates of growth or etching.", "tables": [{"of": "From the surface before the step over the saddle.", "rates": [{"celsius": 1100, "log10_per_second": {"r²SCAN+rVV10": 6.2, "HSE06-D3(BJ)": 5.4, "rev-vdW-DF2": 6.3, "RPBE": 7.3}, "spread_in_decades": 0.9}, {"celsius": 1350, "log10_per_second": {"r²SCAN+rVV10": 7.5, "HSE06-D3(BJ)": 6.8, "rev-vdW-DF2": 7.5, "RPBE": 8.3}, "spread_in_decades": 0.7}, {"celsius": 1600, "log10_per_second": {"r²SCAN+rVV10": 8.4, "HSE06-D3(BJ)": 7.8, "rev-vdW-DF2": 8.4, "RPBE": 9.1}, "spread_in_decades": 0.6}]}]}, "notes": ["Where two minima follow each other on the path, the saddle between them wasn't located. They can differ in conformation or in bonding.", "rev-vdW-DF2's values are less sure, since the program warned of the saddle (changed order).", "RPBE's values are less sure, since the program warned of the saddle (changed order).", "ωB97M-V on a cluster gave no energy for the saddle. A closed shell or a doublet on the cluster can't stand for the slab's spin."], "states": {"about": "All of these are r²SCAN+rVV10's, unless a key names another method. An atom's number is its place in the cell, and a bonded neighbour is any atom within about 1.3 times the sum of the covalent radii, which at a saddle can be a mere contact. Energies count from the surface before the step, with any arriving gas far away. An imaginary wavenumber is from DFT's curvature along a direction that the optimiser's model gave, so its size is a lower limit. Stiff vibrations are the harmonic ones above 1300 cm⁻¹, of the atoms around the reacting bonds alone. Bader's charges are left out where their basins were doubtful, and on a slab with covalent bonds between like atoms, where their signs can mislead. Löwdin's are on another scale, and are too positive by the electrons that their orbitals miss, as their mean shows. Atoms' moments are Hirshfeld's. A slab's gap and edges are those of the whole thin slab at its k-points, surface states and underside included, so they aren't the material's own. Those points omit Γ, so they can overstate even the slab's gap, and serve only to compare states. Where a molecule has no bound empty level, its LUMO is a state of its box. The dipole is the whole cell's, and is positive where its positive end is on top.", "in_order": [{"state": "the surface before the step", "is": "a minimum", "energy_eV": 0.0, "lengths_Å": {"Br224–H223": 3.09, "Si15–H223": 1.49, "Si15–Br224": 2.99, "C30–Br224": 2.01}, "stiff_vibrations_per_cm": [2198, 2204, 3018], "bonded_neighbours_Å": {"Si15": "H223 1.49, C31 1.87, C27 1.87, C30 1.88", "C30": "Si15 1.88, Si14 1.88, Si46 1.92, Br224 2.01", "H223": "Si15 1.49", "Br224": "C30 2.01"}, "loewdin_charges_e": {"Si15": 0.98, "C30": -0.75, "H223": -0.09, "Br224": 0.0, "mean of all atoms": 0.04}, "gap_eV": {"r²SCAN+rVV10": 3.32, "HSE06-D3(BJ)": 3.95}, "band_edges_from_the_vacuum_eV": {"r²SCAN+rVV10": {"highest_filled": -6.0, "lowest_empty": -2.68}, "HSE06-D3(BJ)": {"highest_filled": -6.38, "lowest_empty": -2.43}}, "dipole_e_Å": -2.45}, {"state": "the path's start", "is": "a minimum", "energy_eV": 0.0, "lengths_Å": {"Br224–H223": 3.09, "Si15–H223": 1.49, "Si15–Br224": 2.99, "C30–Br224": 2.01}}, {"state": "the saddle", "is": "a saddle", "energy_eV": 2.22, "lengths_Å": {"Br224–H223": 2.28, "Si15–H223": 1.53, "Si15–Br224": 3.06, "C30–Br224": 3.2}, "angles_deg": {"Si15–H223–Br224": 105, "C30–Br224–H223": 57}, "imaginary_wavenumber_per_cm": 467, "stiff_vibrations_per_cm": [1756, 2202, 3023], "bonded_neighbours_Å": {"Si15": "H223 1.53, C30 1.84, C31 1.86, C27 1.89", "C30": "Si15 1.84, Si14 1.85, Si46 1.85", "H223": "Si15 1.53", "Br224": "none"}, "loewdin_charges_e": {"Si15": 1.0, "C30": -0.78, "H223": -0.04, "Br224": -0.14, "mean of all atoms": 0.04}, "moments_muB": {"cell": -2.0, "Br224": -0.75, "C30": -0.6, "Si15": -0.14}, "gap_eV": {"r²SCAN+rVV10": 0.14, "HSE06-D3(BJ)": 0.82}, "dipole_e_Å": -2.61}, {"state": "intermediate 1", "is": "a minimum", "energy_eV": 2.04, "lengths_Å": {"Br224–H223": 1.64, "Si15–H223": 1.74, "Si15–Br224": 3.38, "C30–Br224": 4.37}}, {"state": "the path's end", "is": "no minimum, but the point to which the atoms were dragged", "energy_eV": 0.87, "lengths_Å": {"Br224–H223": 1.79, "Si15–H223": 2.51, "Si15–Br224": 2.47, "C30–Br224": 2.66}, "other_bonds_since_the_reactants": "C30–H223 formed"}, {"state": "the surface after the step", "is": "a minimum", "stiff_vibrations_per_cm": [2164, 3041], "bonded_neighbours_Å": {"Si15": "C30 1.73, C31 1.83, C27 1.84", "C30": "Si15 1.73, Si14 1.83, Si46 1.84"}, "loewdin_charges_e": {"Si15": 1.16, "C30": -1.04, "mean of all atoms": 0.04}, "gap_eV": {"r²SCAN+rVV10": 2.05, "HSE06-D3(BJ)": 2.69}, "band_edges_from_the_vacuum_eV": {"r²SCAN+rVV10": {"highest_filled": -5.47, "lowest_empty": -3.43}, "HSE06-D3(BJ)": {"highest_filled": -5.84, "lowest_empty": -3.14}}, "dipole_e_Å": -2.35}, {"state": "the leaving gas", "is": "a molecule of HBr", "lengths_Å": {"Br224–H223": 1.42}, "stiff_vibrations_per_cm": [2637], "bonded_neighbours_Å": {"H223": "Br224 1.42", "Br224": "H223 1.42"}, "loewdin_charges_e": {"H223": 0.22, "Br224": -0.14, "mean of all atoms": 0.04}, "homo_lumo_gap_eV": {"r²SCAN+rVV10": 6.8, "HSE06-D3(BJ)": 7.32}}]}, "structures": {"about": "Positions in Å of the reacting groups and the atoms that hold them, with the vacuum along +z. The slab is periodic in its plane, so two bonded atoms may be printed a cell apart. The minima and saddles are r²SCAN+rVV10's.", "the path's start": "Si14 3.05 8.71 12.77; Si15 6.18 8.71 12.77; C27 6.16 6.96 12.11; C30 4.61 9.57 12.17; C31 7.68 9.62 12.13; Si46 4.61 9.77 10.26; H223 6.16 8.69 14.26; Br224 4.61 11.20 13.34", "the saddle": "Si14 3.06 8.78 12.77; Si15 6.16 8.78 12.72; C27 6.16 6.99 12.13; C30 4.60 9.49 12.05; C31 7.70 9.64 12.12; Si46 4.61 9.76 10.22; H223 6.12 8.85 14.25; Br224 5.47 10.99 14.74", "the surface after the step": "Si14 3.11 8.79 12.74; Si15 6.09 8.81 12.42; C27 6.16 6.98 12.17; C30 4.60 9.64 12.12; C31 7.69 9.64 12.12; Si46 4.61 9.77 10.28"}, "notes_on_the_results": {"doubts": ["The total spin changes between the path's start and the saddle. The crossing between the spin states wasn't calculated, and may lie higher or slow the step.", "The total spin changes between the saddle and intermediate 1. The crossing between the spin states wasn't calculated, and may lie higher or slow the step.", "The single point of the saddle has a force of 0.51 eV/Å, where the run that made its structure had 0.03.", "The program warned of the electronic state or energy of the saddle (changed order)."]}, "run_times": ["relaxations with the learned potential PET-MAD and D3(BJ) (224 atoms): 60 s on 8 vCPUs (Intel Xeon).", "search for the step's paths with the learned potential PET-MAD and D3(BJ) (224 atoms): 3,879 s on 16 vCPUs (AMD EPYC).", "r²SCAN+rVV10 relaxation in our DFT code, with the learned potential PET-MAD choosing the steps, 3 runs (222 to 224 atoms): 83 to 138 s each on 16 vCPUs (AMD EPYC, Intel Xeon).", "r²SCAN+rVV10 single point in our DFT code, with a search for lower electronic states, 8 runs (222 to 224 atoms): 118 to 881 s each on 16 vCPUs (AMD EPYC, AMD EPYC 9R45, Intel Xeon, Intel Xeon 6975P-C).", "r²SCAN+rVV10 search for saddles and their ends in our DFT code, with the learned potential PET-MAD choosing the steps (224 atoms): 23,010 s on 16 vCPUs (Intel Xeon).", "r²SCAN+rVV10 relaxation of a molecule in our DFT code, with the learned potential PET-MAD choosing the steps (2 atoms): 26 s on 8 vCPUs (Intel Xeon).", "r²SCAN+rVV10 single point of a molecule in our DFT code, with a search for lower electronic states (2 atoms): 36 s on 8 vCPUs (Intel Xeon).", "rev-vdW-DF2 single point of a molecule in our DFT code, with a search for lower electronic states (2 atoms): 29 s on 8 vCPUs (Intel Xeon).", "RPBE single point of a molecule in our DFT code, with a search for lower electronic states (2 atoms): 13 s on 8 vCPUs (Intel Xeon).", "HSE06-D3(BJ) single point of a molecule in our DFT code, with a search for lower electronic states (2 atoms): 10 s on 8 vCPUs (AMD EPYC).", "rev-vdW-DF2 single point in our DFT code, with a search for lower electronic states (224 atoms): 205 s on 16 vCPUs (Intel Xeon).", "RPBE single point in our DFT code, with a search for lower electronic states (224 atoms): 161 s on 16 vCPUs (Intel Xeon).", "HSE06-D3(BJ) single point in our DFT code, with a search for lower electronic states (224 atoms): 758 s on 16 vCPUs (AMD EPYC).", "rev-vdW-DF2 single points on 2 structures in our DFT code, with a search for lower electronic states (224 atoms): 339 s on 16 vCPUs (AMD EPYC).", "RPBE single points on 2 structures in our DFT code, with a search for lower electronic states (224 atoms): 659 s on 16 vCPUs (Intel Xeon).", "HSE06-D3(BJ) single points on 2 structures in our DFT code, with a search for lower electronic states (224 atoms): 1,857 s on 16 vCPUs (AMD EPYC).", "r²SCAN+rVV10 force constants by finite differences in our DFT code, 3 runs (222 to 224 atoms): 636 to 4,184 s each on 16 vCPUs (AMD EPYC, Intel Xeon).", "r²SCAN+rVV10 force constants by finite differences in our DFT code (2 atoms): 60 s on 8 vCPUs (Intel Xeon).", "single points of a molecule or a capped cluster in HSE06-D3(BJ), ωB97M-V, r²SCAN+rVV10, in a triple-zeta basis, in our DFT code, 3 runs (2 to 38 atoms): 4 to 62 s each on 8 vCPUs (AMD EPYC)."]}